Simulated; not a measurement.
{"formula": "Be2(BO3)(OH)·H2O", "space_group": "Cc", "property": "refractive index and optical absorption", "method": {"name": "r²SCAN+rVV10 by independent particles, moved to HSE06's gap, without excitons, local fields, phonons or spin–orbit coupling", "program": "dft", "known_error": "In our tests on 54 crystals with direct gaps over 1.2 eV, it missed the refractive index measured below the gap by 3% on average, while Abbe numbers were about a quarter too high, and absorption near the edge was often only half the measured."}, "notes": ["Local fields would lower the index and the absorption most for light polarised perpendicular to its layers. In our tests on four layered semiconductors, that index less the one within the layers was 0.2 to 0.6 too high, so a large birefringence may be half the real one, and a small one many times too small or of the wrong sign.", "The onsets share the error of HSE06's gap. In our tests on 19 crystals other than halides to which it gave over 6 eV, HSE06 missed the measured gap, mostly an edge of absorption, by 0.65 eV on average, and was usually too narrow.", "The remaining notes are on the crystal's structure and ground state.", "The gap in r²SCAN+rVV10 is typically 20 to 30% too narrow, by our tests."], "values": {"refractive_index_at_long_wavelengths": 1.53, "electronic_permittivity": 2.35, "refractive_index_at_589_nm": 1.54, "refractive_index_at_589_nm_by_polarisation": {"along c": 1.49, "perpendicular to the bc plane": 1.56, "along b": 1.58}, "birefringence_at_long_wavelengths": 0.088, "birefringence_at_589_nm": 0.091, "abbe_number": 92, "onset_of_direct_absorption_at_1_per_μm_eV": 7.8, "onset_above_band_gap_eV": 0.28, "onset_of_direct_absorption_at_10_per_μm_eV": 8.86, "direct_absorption_at_589_nm_per_μm": 0, "efficiency_of_an_ideal_solar_cell_0.5_μm_thick_by_direct_absorption_percent": 0.0}, "measured": ["Measured on Be2(BO3)(OH)(H2O) (berborite): refractive index 1.58 (at 589 nm).", "Measured on Be2(BO3)(OH)(H2O) (berborite): refractive index 1.485 (at 589 nm, along c).", "Measured on Be2(BO3)(OH)(H2O) (berborite): refractive index 1.58 (at 589 nm, in the basal plane).", "Measured on Be2BH3O5 (P3c1): refractive index 1.5817 (at 589 nm, in the basal plane).", "Measured on Be2BH3O5 (P3c1): refractive index 1.4884 (at 589 nm, along c)."], "structure": {"cell": {"a": 7.68, "b": 4.413, "c": 10.478, "beta": 92.2}, "sites": [["Be", "4a", 0, 0.0017, 0], ["Be", "4a", 0.161, 0.4972, 0.8968], ["H", "4a", 0.0674, 0.1748, 0.697], ["H", "4a", 0.0677, 0.2047, 0.1942], ["H", "4a", 0.2664, 0.4876, 0.7086], ["B", "4a", 0.3297, 0.0003, 0.451], ["O", "4a", 0.0106, 0.0138, 0.1577], ["O", "4a", 0.1511, 0.4848, 0.7438], ["O", "4a", 0.175, 0.1546, 0.4493], ["O", "4a", 0.33, 0.3095, 0.9546], ["O", "4a", 0.4839, 0.155, 0.4493]], "relaxed_in": "r²SCAN+rVV10", "starting_structure": "a calculated one from the Materials Project"}, "ground_state": {"method": "r²SCAN+rVV10", "program": "dft", "energy_above_hull_meV_per_atom": 0, "magnetic_order": "none"}, "notes_on_the_results": {"notes": ["Every transition is moved up by 1.42 eV, which makes the least direct gap 7.57 eV, as in HSE06. The band gap in HSE06 is 7.52 eV, and without phonons nothing is absorbed between the two.", "The transition across r²SCAN+rVV10's least direct gap, at Γ, is forbidden or nearly so: its Kane energy 2|p|²/m is under 0.01 eV. The first transition at that point whose mean Kane energy is 1 eV or more lies 0.45 eV higher.", "Some polarisation reaches 1 per μm at 7.68 eV, and at 8.35 eV all of them do, a spread of 0.67 eV. The first polarisation lies along b and the last at 39° from a, 90° apart.", "Up to 15 eV, the mean ε₂, smoothed by 0.1 eV, has peaks of 1.7 at 10.5 eV, 1.6 at 11.0 eV, 1.7 at 12.1 eV and 2.5 at 14.4 eV."]}, "run_times": {"this_property": ["HSE06 single point with band energies (22 atoms, 30 k-points, bands at 5 k-points): 18 s on 16 vCPUs (Intel Xeon).", "r²SCAN+rVV10 single point with independent-particle optics (22 atoms, 120 k-points, 60-point k-mesh for the optics, 91 bands, k·p interpolation between the k-points): 27 s on 16 vCPUs (Intel Xeon).", "r²SCAN+rVV10 single point with independent-particle optics (22 atoms, 120 k-points, 1 k-point for the optics, 36 empty bands): 23 s on 16 vCPUs (Intel Xeon).", "Together these used 18 vCPU-minutes."]}}